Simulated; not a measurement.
{"formula": "BaYAgSe2S", "space_group": "Cmcm", "property": "Seebeck coefficient against doping and temperature", "of": {"carriers": "holes"}, "method": {"name": "Boltzmann equation at a constant relaxation time, on HSE06's bands with spin–orbit coupling, as our own script fitted them to its levels and r²SCAN's", "program": "The DFT code and BoltzTraP2 26.3.1", "known_error": "In our only tests with gaps over 1 eV in r²SCAN, on three oxides and TiCoSb, whose gaps reach 2.2 eV, it fell short of all 14 measured coefficients, typically by a third. Our checks add no k-points between the lines that a note describes, so a value can occasionally be off by several times what they show, above all where many bands cross near an edge, as in a supercell."}, "notes": ["Each mass is that of one parabolic band with as many holes and the same conductivity or Seebeck coefficient.", "The values without an axis are for grains of all orientations side by side.", "While one sign of carrier conducts, the coefficient depends on how the relaxation time changes with energy, and not on its length. The second set of values has scattering in proportion to the density of states, which in doped crystals missed measurements by more, nearly always falling short, and sometimes had the wrong sign.", "Doping only moves the Fermi level in the static crystal's bands, which is crude at 10²¹ per cm³. Phonon drag and polarons are left out, and whether the crystal can be so doped or so heated isn't calculated.", "The remaining notes are on the crystal's structure and ground state.", "r²SCAN+rVV10 puts Cu's and Ag's filled d levels too high, so such a compound's gap is typically 0.6 to 1.1 eV too narrow, and can close."], "values": {"net_doping_per_cm3": [1e+18, 1e+19, 1e+20, 1e+21], "seebeck_coefficient_microvolt_per_K": {"300 K": [438, 251, 118, 40], "600 K": [570, 375, 199, 80], "900 K": [646, 449, 261, 116]}, "seebeck_coefficient_with_scattering_by_density_of_states_microvolt_per_K": {"300 K": [356, 168, 52, 2], "600 K": [472, 278, 113, 18], "900 K": [545, 348, 166, 37]}, "seebeck_coefficient_by_axis_microvolt_per_K": {"a": {"300 K": [422, 234, 104, 42], "600 K": [554, 360, 189, 83], "900 K": [637, 440, 255, 117]}, "b": {"300 K": [452, 266, 129, 44], "600 K": [586, 390, 210, 84], "900 K": [657, 459, 269, 116]}, "c": {"300 K": [462, 275, 132, 29], "600 K": [583, 387, 202, 68], "900 K": [647, 449, 258, 114]}}, "conductivity_over_relaxation_time_1e18_per_ohm_m_s": {"300 K": [0.044, 0.42, 3.5, 24], "600 K": [0.035, 0.35, 3.2, 24], "900 K": [0.03, 0.3, 2.9, 22]}, "conductivity_over_relaxation_time_by_axis_1e18_per_ohm_m_s": {"a": {"300 K": [0.072, 0.67, 4.8, 31], "600 K": [0.05, 0.49, 4.3, 30], "900 K": [0.04, 0.4, 3.7, 28]}, "b": {"300 K": [0.038, 0.37, 3.5, 28], "600 K": [0.034, 0.34, 3.3, 27], "900 K": [0.031, 0.31, 3.0, 25]}, "c": {"300 K": [0.023, 0.22, 2.3, 15], "600 K": [0.021, 0.21, 2.1, 14], "900 K": [0.019, 0.19, 1.8, 13]}}, "undoped_seebeck_coefficient_microvolt_per_K": {"900 K": -255}, "undoped_seebeck_coefficient_with_scattering_by_density_of_states_microvolt_per_K": {"900 K": -602}, "undoped_seebeck_coefficient_by_axis_microvolt_per_K": {"a": {"900 K": -402}, "b": {"900 K": -66}, "c": {"900 K": -161}}, "undoped_conductivity_over_relaxation_time_1e18_per_ohm_m_s": {"900 K": 9.6e-06}, "undoped_conductivity_over_relaxation_time_by_axis_1e18_per_ohm_m_s": {"a": {"900 K": 1.5e-05}, "b": {"900 K": 8.6e-06}, "c": {"900 K": 5.6e-06}}, "undoped_carriers_of_each_sign_per_cm3": {"900 K": 130000000000000.0}, "fermi_level_below_the_valence_band_top_eV": {"300 K": [-0.06, 0.0, 0.1, 0.31], "600 K": [-0.2, -0.08, 0.06, 0.3], "900 K": [-0.37, -0.19, 0.0, 0.27]}, "conductivity_mass_in_electron_masses": {"300 K": [0.64, 0.67, 0.8, 1.2], "600 K": [0.8, 0.81, 0.88, 1.2], "900 K": [0.94, 0.95, 0.99, 1.3]}, "seebeck_mass_in_electron_masses": {"300 K": [0.65, 0.68, 0.95, 1.3], "600 K": [0.91, 0.92, 1.0, 1.4], "900 K": [1.1, 1.1, 1.1, 1.4]}, "highest_power_factor_over_relaxation_time_1e10_W_per_m_K2_s": {"300 K": 5.2, "600 K": 15, "900 K": 30}, "doping_at_that_power_factor_per_cm3": {"300 K": 2e+20, "600 K": 1e+21, "900 K": 1e+21}, "seebeck_coefficient_at_that_power_factor_microvolt_per_K": {"300 K": 97, "600 K": 80, "900 K": 116}, "with_a_coefficient_of_at_least_100_microvolt_per_K": {"highest_power_factor_over_relaxation_time_1e10_W_per_m_K2_s": {"300 K": 5.2, "600 K": 15}, "doping_at_that_power_factor_per_cm3": {"300 K": 1e+20, "600 K": 4e+20}, "seebeck_coefficient_at_that_power_factor_microvolt_per_K": {"300 K": 102, "600 K": 118}}, "gap_of_these_bands_eV": 2.09}, "structure": {"cell": {"a": 4.218, "b": 13.945, "c": 10.44}, "sites": [["Ag", "4c", 0, 0.4714, 0.25], ["Ba", "4c", 0, 0.7413, 0.25], ["Y", "4a", 0, 0, 0], ["Se", "8f", 0, 0.361, 0.0488], ["S", "4c", 0, 0.0733, 0.25]], "relaxed_in": "r²SCAN+rVV10", "starting_structure": "a calculated one from the Open Quantum Materials Database"}, "ground_state": {"method": "r²SCAN+rVV10", "program": "dft", "energy_above_hull_meV_per_atom": 0, "magnetic_order": "none"}, "notes_on_the_results": {"notes": ["The bands are r²SCAN's, corrected by a fit to HSE06's own levels at 36 k-points. Near the edges the fit misses a point that is left out of it by about 2 meV, on average.", "The bands have a gap of 2.09 eV, against a gap of 1.64 eV in r²SCAN with spin–orbit coupling.", "Within 0.3 eV of their top, the valence bands have maxima at Γ (one valley) and at Γ (one valley, 0.09 eV lower).", "The sums count the calculated bands' states within 1.2 eV of the band edges, with BoltzTraP2's limit on the Fermi function's argument (fd._FD_XMAX) set to 60. For the second set, our script finds the mean squared velocity at each energy in bins of 0.005 meV, on up to eight randomly shifted k-meshes.", "BoltzTraP2 interpolated the bands from 341 k-points that symmetry leaves distinct, and misses further points near the edges by about 1 meV. The crystal's lattice planes lie up to 10.4 Å apart, so each k-point near a band edge was put on a line of 12 across the zone, at right angles to those planes. As a check, the sums were repeated with lines of half as many, and with a Fourier series that is smoother from one line to the next, each time with other random shifts. That changes the given tables of Seebeck coefficients and conductivities by 2% or less, with a coefficient's size taken as at least 86 μV/K and at most 500.", "The undoped values hang on the gap, and the coefficient above all on the assumption that electrons and holes have the same relaxation time. At 900 K they hold only for a perfect crystal, since a real one's defects can outnumber so few carriers. At 300 and 600 K so few carriers cross the gap that they aren't given.", "The highest power factor is sought among the dopings of 10¹⁷ to 10²¹ per cm³ that give the coefficient the carriers' own sign, and leave the Fermi level within 0.5 eV of the gap. At 600 and 900 K it is still rising at one of those limits. At 300 and 600 K its coefficient is under 100 μV/K in size, so the carriers' own conduction of heat would leave a poor thermoelectric."]}, "run_times": {"this_property": ["r²SCAN single point, 2 runs (12 atoms): 11 s (48 k-points) and 18 s (144 k-points) on 4 vCPUs (AMD EPYC).", "r²SCAN single point with band energies, 2 runs (12 atoms, 48 k-points): 13 s (bands at 8 k-points) and 21 s (bands at 52 k-points) on 4 vCPUs (AMD EPYC).", "r²SCAN+SOC single point with band energies, 5 runs (12 atoms, 48 k-points): from 7 s (bands at 4 k-points) to 41 s (bands at 89 k-points) on 16 vCPUs (AMD EPYC), summing to 1.8 min.", "Gaussian-process model of a hybrid's correction to the bands, 3 runs: 1 s each on 4 vCPUs (AMD EPYC), summing to 3 s.", "HSE06+SOC single point with band energies, 2 runs (12 atoms, 12 k-points, light settings): 2.2 min (bands at 12 k-points) and 2.6 min (bands at 18 k-points) on 16 vCPUs (AMD EPYC).", "r²SCAN+SOC single point with band energies, 2 runs (12 atoms, 48 k-points): 1.8 min (bands at 95 k-points) and 2.1 min (bands at 94 k-points) on 16 vCPUs (Intel Xeon).", "BoltzTraP2, band interpolation and Boltzmann transport, 3 runs (12 atoms, 9 bands): from 8 s (239 irreducible k-points) to 10 s (341 irreducible k-points) on 4 vCPUs (AMD EPYC), summing to 28 s.", "BoltzTraP2, band interpolation and search for valleys (12 atoms, 9 bands, 158 irreducible k-points): 2 s on 4 vCPUs (AMD EPYC).", "Together these used 2.9 vCPU-hours."]}}